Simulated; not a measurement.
{"formula": "LaCoRuO6", "space_group": "P312", "property": "phonon spectrum", "method": {"name": "harmonic phonons by finite displacements in r²SCAN+U", "program": "Our DFT code for the forces and phonopy 4.13 for the interpolation, with our own scripts for the force constants and sums", "known_error": "In our tests of r²SCAN, 11 of 136 crystals with a measured structure had an imaginary mode, and in 7 crystals whose lowest mode was at 20i to 73i cm⁻¹, VASP's lay within 9 cm⁻¹ of it."}, "notes": ["The force constants are from frozen waves at 4 distinct wavevectors, on a superlattice that is at least 10 Å across. The softest waves were calculated again with more k-points.", "The electrons are smeared by 0.15 eV, which weakens any anomaly that comes from the Fermi surface.", "The zone's boundary is listed only where a wave doubles the cell.", "r²SCAN can invent an imaginary mode in a magnetic metal: in our test it gave a stable ferromagnet (hcp Co) a large one, in two programs.", "The k-points can move a metal's low modes far: in our tests a denser mesh raised one by half in one metal, and made a large imaginary one real in another.", "The spectrum is that of this magnetic state, and weak moments that the real metal lacks could hide an instability.", "The dispersion's lines are in the reciprocal axes of the conventional cell, and run from Γ up to the wave that doubles the primitive cell. A point with * is interpolated, which is least sure for the lowest branches, and can make a real mode imaginary.", "A negative frequency is an imaginary one.", "The remaining notes are on the crystal's structure and ground state.", "r²SCAN+U can choose the wrong magnetic order, or give one to a crystal that really has none."], "caution": "Some of these results are doubtful; see the notes after them.", "values": {"has_imaginary_modes": true, "most_imaginary_frequency_cm-1": -25, "most_imaginary_at": "L", "highest_frequency_cm-1": 719, "optical_frequencies_at_gamma_cm-1": [106, 106, 109, 227, 227, 234, 238, 238, 259, 338, 345, 345, 409, 409, 514, 514, 529, 530, 530, 565, 589, 594, 594, 719], "frequencies_at_zone_boundary_cm-1": {"L": [-25, 85, 89, 91, 139, 163, 209, 218, 222, 241, 254, 266, 298, 337, 365, 426, 497, 497, 510, 514, 530, 531, 554, 564, 570, 621, 653], "M": [28, 60, 87, 110, 124, 146, 194, 210, 229, 252, 252, 290, 294, 348, 355, 464, 477, 493, 503, 520, 524, 532, 557, 564, 586, 599, 675], "A": [80, 80, 81, 81, 113, 128, 210, 210, 238, 271, 271, 299, 307, 354, 354, 454, 454, 514, 514, 514, 525, 525, 534, 574, 574, 628, 696]}, "dispersion_cm-1": {"(ζ, 0, 0)": {"ζ = 0": [0, 0, 0, 106, 106, 109, 227, 227, 234, 238, 238, 259, 338, 345, 345, 409, 409, 513, 513, 529, 530, 530, 565, 589, 594, 594, 719], "ζ = 1/4*": [23, 58, 84, 94, 112, 143, 195, 201, 234, 244, 245, 283, 323, 347, 351, 437, 439, 502, 509, 525, 529, 532, 561, 574, 592, 595, 698], "ζ = 1/2": [28, 60, 87, 110, 124, 146, 194, 210, 229, 252, 252, 290, 294, 348, 355, 464, 477, 493, 503, 520, 524, 532, 557, 564, 586, 599, 675]}, "(ζ, ζ, 0)": {"ζ = 0": [0, 0, 0, 106, 106, 109, 227, 227, 234, 238, 238, 259, 338, 345, 345, 409, 409, 513, 513, 529, 530, 530, 565, 589, 594, 594, 719], "ζ = 1/3*": [35, 81, 106, 118, 119, 148, 205, 207, 232, 236, 255, 264, 326, 333, 357, 469, 484, 495, 508, 517, 528, 531, 539, 546, 573, 637, 664], "ζ = 1/2": [28, 60, 87, 110, 124, 146, 194, 210, 229, 252, 252, 290, 294, 348, 355, 464, 477, 493, 503, 520, 524, 532, 557, 564, 586, 599, 675]}, "(0, 0, ζ)": {"ζ = 0": [0, 0, 0, 106, 106, 109, 227, 227, 234, 238, 238, 259, 338, 345, 345, 409, 409, 513, 513, 529, 530, 530, 565, 589, 594, 594, 719], "ζ = 1/4*": [45, 46, 80, 97, 105, 124, 214, 223, 234, 249, 261, 269, 330, 347, 354, 423, 434, 510, 516, 527, 527, 530, 542, 584, 587, 612, 708], "ζ = 1/2": [80, 80, 81, 81, 113, 128, 210, 210, 238, 271, 271, 299, 307, 354, 354, 454, 454, 514, 514, 514, 525, 525, 534, 574, 574, 628, 696]}}, "density_of_states": {"bin_width_cm-1": 40, "percent_of_modes": [1, 6, 9, 4, 5, 9, 9, 5, 7, 1, 2, 5, 10, 14, 7, 3, 2, 2], "percent_imaginary": "<0.1"}, "mean_frequency_cm-1": null, "zero_point_energy_meV_per_atom": null, "vibrational_entropy_J_per_K_mol_atoms": null, "isochoric_heat_capacity_J_per_K_mol_atoms": null}, "structure": {"cell": {"a": 5.029, "c": 5.155}, "sites": [["La", "1a", 0, 0, 0], ["Co", "1d", "1/3", "2/3", 0.5], ["Ru", "1f", "2/3", "1/3", 0.5], ["O", "6l", 0.0047, 0.3802, 0.7054]], "relaxed_in": "r²SCAN+U (U = 2.3 eV on Co)", "starting_structure": "a calculated one from the Alexandria database"}, "ground_state": {"method": "r²SCAN+U", "program": "our DFT code", "energy_above_hull_meV_per_atom": 39, "magnetic_order": "ferromagnetic"}, "notes_on_the_results": {"notes": ["There are imaginary modes at 1 of the 4 wavevectors that were calculated. The lowest calculated mode is 25i cm⁻¹ at L. It has 54% of its kinetic energy on La, 19% on O and 19% on Ru, and moves the atoms mostly perpendicular to c. La moves furthest. So the crystal, as calculated, would probably distort at 0 K, unless zero-point motion prevents it. Heat can make such a structure stable, which harmonic phonons can't show.", "The sums over the modes don't count as values, since they need every mode to be real. With every imaginary mode taken as a real one of the same size, the sums over the zone give a mean frequency of 351 cm⁻¹, a zero-point energy of 65.3 meV per atom, and at 298 K an entropy of 20.5 and a heat capacity of 19.1 J/(K·mol of atoms). The lowest gap in the spectrum runs from 367 to 408 cm⁻¹.", "It's calculated as a metal, without LO–TO splitting, so if the real crystal has a gap, the top of each band of modes may be too low.", "The forces are those of its calculated ferromagnetic order at 0 K.", "The remaining notes are on the crystal's structure and ground state.", "The Ru ions lie on a symmetry axis and, by a rough count from the net moment, may have their d level partly filled. Uniform strains that split it led to no clearly lower state, but no run started from a Jahn–Teller distortion that alternates from ion to ion. So r²SCAN+U could have missed a gap that needs such a distortion, or an order of the orbitals or charges.", "The crystal comes out as a metal with its U, which suits insulators: a U favours moments, and an order of charges or orbitals that would open a gap can be missed.", "The ground state leaves out spin–orbit coupling, which is strong on Ru, and can change or remove the moments, and with them the order and any gap."]}, "run_times": {"this_property": ["Our DFT code, r²SCAN+U single point (9 atoms, 648 k-points, spin-polarised): 46 s on 4 vCPUs (AMD EPYC).", "Our DFT code, r²SCAN+U single point, 76 runs (spin-polarised): from 28 s (9 atoms, 1,536 k-points) to 5.1 min (18 atoms, 768 k-points) on 16 vCPUs (AMD EPYC), summing to 3.0 h.", "phonopy, phonon spectrum and thermal properties from given force constants (9 atoms): 2 s on 4 vCPUs (AMD EPYC).", "phonopy, phonon density of states from given force constants (9 atoms): 2 s on 4 vCPUs (AMD EPYC).", "phonopy, phonon dispersion from given force constants (9 atoms): 2 s on 4 vCPUs (AMD EPYC).", "Together these used 47 vCPU-hours."]}}